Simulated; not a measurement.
{"formula": "Rb3La(PO4)2", "space_group": "P-3m1", "property": "spin–orbit splittings at the band edges", "method": {"name": "r²SCAN with spin–orbit coupling", "program": "dft", "known_error": "In our tests on 11 semiconductors with no atom heavier than tellurium, r²SCAN's split-off energies were typically 5% under the measured ones (in Carrier and Wei, arXiv:cond-mat/0403409), while its gaps are usually too narrow, and its spin splittings have had only one test against measurement (Sakano et al., arXiv:1205.3005)."}, "notes": ["The bands, and so the gap, were made self-consistent with spin–orbit coupling, with no atom moved.", "The crystal has an inversion, which with time reversal keeps every level twofold, so no band's spins are split.", "The remaining notes are on the crystal's structure and ground state.", "The gap in r²SCAN is typically 20 to 30% too narrow, by our tests."], "structure": {"cell": {"a": 5.87, "c": 8.147}, "sites": [["Rb", "1a", 0, 0, 0], ["Rb", "2d", "1/3", "2/3", 0.2566], ["La", "1b", 0, 0, 0.5], ["P", "2d", "1/3", "2/3", 0.7414], ["O", "2d", "1/3", "2/3", 0.9267], ["O", "6i", 0.1901, 0.8099, 0.6733]], "relaxed_in": "r²SCAN", "starting_structure": "a calculated one, made by putting other elements into a structure from the Materials Project or the Crystallography Open Database and relaxing it with the learned potential PET-OMat"}, "values": {"r²SCAN_gap_without_the_coupling_eV": 5.36, "r²SCAN_gap_with_the_coupling_eV": 5.32, "valence_top_at": "Γ", "conduction_bottom_at": "A", "valence_spin_splitting_meV": 0, "valence_spin_splitting_coefficient_α_eV_Å": 0, "conduction_spin_splitting_meV": 0, "conduction_spin_splitting_coefficient_α_eV_Å": 0}, "ground_state": {"method": "r²SCAN", "program": "dft", "energy_above_hull_meV_per_atom": 42, "magnetic_order": "none"}, "notes_on_the_results": {"notes": ["Without the coupling, neither edge is a threefold level that lies clear of the other bands, so no split-off energy is given.", "The remaining notes are on the crystal's structure and ground state.", "The crystal lies 42 meV per atom above another structure of this formula, one built by analogy with a form of K₃LaP₂O₈, in space group P2_1/m."]}, "run_times": {"this_property": ["r²SCAN+SOC single point with band energies (14 atoms, 48 k-points, with a search for the band edges over many further k-points): 8 s on 16 vCPUs (AMD EPYC)."]}}